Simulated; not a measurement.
{"formula": "Ag2MgSiS4", "space_group": "I-4", "property": "point defect", "of": {"defect": "P on Si's site"}, "method": {"name": "HSE06 supercell at one k-point, with the atoms held where r²SCAN left them after a search in PBEsol, and corrected for its size", "program": "VASP 6.6.1, with our DFT code for the band gap and the permittivities, and pydefect 0.10.1 for the correction"}, "notes": ["Charges from +1 to −1 were calculated, in a supercell of 48 atoms whose images lie 10.5 Å apart. There, at one mean-value k-point, away from Γ, VASP relaxed ten defect structures with PBEsol, and then, with r²SCAN, the best at each charge that the defect held. A relaxation stops, often at its first step in the second functional, once it is predicted to gain under 4 meV more in the first or 8 meV in the second, and that gain is counted. One that runs out of steps may have up to 50 meV left. The size correction (after Kumagai and Oba) uses a static permittivity of 7.3 to 7.9 by axis.", "Only the nearest neighbours are listed, so longer bonds may be left out.", "The remaining notes are on the crystal's structure and ground state.", "r²SCAN puts Cu's and Ag's filled d levels too high, so such a compound's gap is typically 0.6 to 1.1 eV too narrow, and can close."], "caution": "Some of these results are doubtful; see the notes after them.", "values": {"host_band_gap_eV": 2.93, "stable_charges": [1, -1], "further_charges_may_be_stable": true, "transition_levels": [{"charges": "+1/-1", "above_valence_band_eV": 2.29, "below_conduction_band_eV": 0.64}]}, "structure": {"cell": {"a": 5.714, "c": 10.617}, "sites": [["Ag", "2a", 0, 0, 0], ["Ag", "2c", 0, 0.5, 0.25], ["Mg", "2b", 0, 0, 0.5], ["Si", "2d", 0, 0.5, 0.75], ["S", "8g", 0.2088, 0.276, 0.6348]], "relaxed_in": "r²SCAN", "starting_structure": "a calculated one from the Alexandria database"}, "ground_state": {"method": "r²SCAN", "program": "our DFT code", "energy_above_hull_meV_per_atom": 6, "magnetic_order": "none"}, "notes_on_the_results": {"notes": ["VASP then ran HSE06 on three of the defect's structures and on the perfect cell, with the atoms held. Those are the states that were stable in r²SCAN or might become so, and the hybrid hasn't tested any other charge. The valence-band top is the perfect cell's highest level, moved by r²SCAN's step from its k-point to the true top, and the gap of 2.9 eV is HSE06's by our DFT code.", "As the Fermi level rises through the gap, the defect's charge goes from +1 to −1. (+1/−1) lies 2.29 eV above the valence-band top and 0.64 eV below the conduction-band bottom. It takes more than one electron at once, but there the charge 0 lies 0.04 eV higher, so near that a negative U isn't shown.", "Counting from the valence-band top, the study from r²SCAN's energies, in the same gap, has (+1/0) at 2.18 eV; (0/−1) at 2.21 eV.", "At a charge of +1, it has 4 S at 2.07 Å, where Si had 4 S at 2.14 Å. At a charge of −1, it has 4 S at 2.20 to 2.45 Å, where Si had 4 S at 2.14 Å.", "HSE06 often makes so wide a gap too narrow, by a few tenths of an eV or, in the widest, by over 2 eV, so levels may lie further from one edge or both than is given, and one just inside the true gap may be missed."], "on_the_method": {"known_error": "Twenty donors' levels were 0.13 eV from measured ones on average, but the eight deeper than 0.1 eV were 0.3 off and the worst 1.2."}}, "run_times": {"this_property": ["Our DFT code, r²SCAN single point (8 atoms, 4×4×4 k-mesh): 7 s on 4 vCPUs (Intel Xeon).", "Our DFT code, HSE06 single point with band energies (8 atoms, 4×4×4 k-mesh, bands at 1 k-point): 26 s on 16 vCPUs (Intel Xeon).", "Our DFT code, r²SCAN single point with band energies (8 atoms, 5×5×5 k-mesh, bands at 4 k-points): 6 s on 4 vCPUs (Intel Xeon).", "Our DFT code, r²SCAN DFPT Γ-point phonons, permittivity and Born charges with their ground state (8 atoms, 5×5×5 k-mesh, further k-points of its own for the field's response): 38 s on 16 vCPUs (Intel Xeon).", "pydefect, finite-size charge corrections, 16 runs: 2 to 3 s each on 4 vCPUs, summing to 44 s.", "Its runs, timed or not, include those on the perfect crystal, and the semilocal search for the defect's structures."]}}